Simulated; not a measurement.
{"formula": "Fe2Rh5Pt5", "space_group": "C2/m", "property": "plasma frequency and Fermi velocity", "method": {"name": "r²SCAN", "program": "The DFT code and BoltzTraP2 26.3.1", "known_error": "In our tests on 28 metals, its plasma frequencies missed the measured ones by 13% in the median and were mostly too high, most of all in the magnets Fe and FeSn, at 1.7 and 2.6 times the measured."}, "notes": ["BoltzTraP2 interpolated the bands from 11305 irreducible k-points. The sums over the Fermi surface are at 300 K, without spin–orbit coupling. The plasma frequency is Drude's, unscreened. All electrons are taken to have one mean free path λ, which isn't calculated. Correlations that make electrons heavier are left out.", "These are the figures of the magnetic order that is given, and can change much with that order.", "The remaining notes are on the crystal's structure and ground state.", "r²SCAN puts the magnetic metals Cr, Fe and Co too low in energy beside many of their compounds, so one that has been made can seem unstable, most of all where that element is among its competing phases.", "r²SCAN can give a metal moments that are too large, or that the real one lacks, and can choose the wrong order."], "values": {"plasma_frequency_eV": 3.24, "rms_fermi_velocity_1e5_m_per_s": 2.56, "resistivity_times_mean_free_path_1e-16_ohm_m2": 13.0, "lowest_plasma_frequency_eV": 2.61, "highest_plasma_frequency_eV": 3.68, "resistivity_times_mean_free_path_along_best_axis_1e-16_ohm_m2": 10.2, "resistivity_times_mean_free_path_along_worst_axis_1e-16_ohm_m2": 18.7}, "structure": {"cell": {"a": 11.514, "b": 3.835, "c": 8.609, "beta": 116.14}, "sites": [["Fe", "4i", 0.0845, 0, 0.7493], ["Rh", "2a", 0, 0, 0], ["Rh", "4i", 0.1696, 0, 0.5036], ["Rh", "4i", 0.2568, 0, 0.2546], ["Pt", "2d", 0, 0.5, 0.5], ["Pt", "4i", 0.333, 0, 0.9989], ["Pt", "4i", 0.4193, 0, 0.7479]], "relaxed_in": "r²SCAN", "starting_structure": "a calculated one from the Alexandria database"}, "ground_state": {"method": "r²SCAN", "program": "dft", "energy_above_hull_meV_per_atom": 27, "magnetic_order": "antiferromagnetic"}, "notes_on_the_results": {"notes": ["The plasma frequency is 3.68 eV along b, 3.35 at 6° from a and 2.61 at 6° from the normal to the ab plane, with a root mean square of 3.24. On their own k-mesh, these sums have 0.87 states per eV and atom at the Fermi level.", "The resistivity times λ is 10.2 × 10⁻¹⁶ Ω m² along b, 12.5 at 5° from a and 18.7 at 5° from the normal to the ab plane, with a harmonic mean of 13.0."]}, "run_times": {"this_property": ["r²SCAN single point with band energies, 83 runs (24 atoms, 324 k-points, spin-polarised): from 73 s (bands at 160 k-points) to 4.2 min (bands at 233 k-points) on 16 vCPUs (AMD EPYC), summing to 3.6 h.", "BoltzTraP2, band interpolation and Boltzmann transport, 4 runs (24 atoms, 38 bands): from 5 s (64 irreducible k-points) to 15 s (1,202 irreducible k-points) on 4 vCPUs (AMD EPYC), summing to 32 s.", "BoltzTraP2, band interpolation and Boltzmann transport, 2 runs (24 atoms, 38 bands): 42 s (3,727 irreducible k-points) and 8.2 min (11,305 irreducible k-points) on 32 vCPUs.", "Together these used 63 vCPU-hours."]}}